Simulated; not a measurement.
{"formula": "La2MgGeO6", "space_group": "R-3", "property": "point defect", "of": {"defect": "O vacancy"}, "method": {"name": "DD-RSH-CAM supercell at one k-point, with the atoms held where r²SCAN left them after a search in PBEsol, and corrected for its size", "program": "VASP 6.6.1, with our DFT code for the band gap and the permittivities, and pydefect 0.10.1 for the correction", "known_error": "Seven anion vacancies' levels were 0.2 eV from measured ones on average."}, "notes": ["Charges from +2 to −4 were calculated, in a supercell of 70 atoms whose images lie 9.5 Å apart. There, at one mean-value k-point, away from Γ, VASP relaxed 20 defect structures with PBEsol, and then, with r²SCAN, the best at each charge that the defect held. A relaxation stops, often at its first step in the second functional, once it is predicted to gain under 4 meV more in the first or 8 meV in the second, and that gain is counted. One that runs out of steps may have up to 50 meV left. The size correction (after Kumagai and Oba) uses a static permittivity of 22 to 33 by axis.", "Only the nearest neighbours are listed, so longer bonds may be left out.", "In our tests on nine oxides of Zn, Cd or main-group metals, DD-RSH-CAM's gap was always wider than the measured one, by 0.7 eV on average. So this gap may be too wide, and levels may lie nearer one edge or both than is given.", "The remaining notes are on the crystal's structure and ground state.", "The gap in r²SCAN is typically 20 to 30% too narrow, by our tests."], "caution": "Some of these results are doubtful; see the notes after them.", "values": {"host_band_gap_eV": 7.09, "stable_charges": null, "transition_levels": [{"charges": "+2/0", "above_valence_band_eV": 4.21, "below_conduction_band_eV": 2.88}]}, "structure": {"cell": {"a": 5.521, "c": 13.334}, "sites": [["La", "6c", 0, 0, 0.2506], ["Mg", "3a", 0, 0, 0], ["Ge", "3b", 0, 0, 0.5], ["O", "18f", 0.0148, 0.4494, 0.2477]], "relaxed_in": "r²SCAN", "starting_structure": "a measured one from the Crystallography Open Database"}, "ground_state": {"method": "r²SCAN", "program": "our DFT code", "energy_above_hull_meV_per_atom": 0, "magnetic_order": "none"}, "notes_on_the_results": {"notes": ["VASP then ran DD-RSH-CAM on seven of the defect's structures and on the perfect cell, with the atoms held. Those are the states that were stable in r²SCAN or might become so, and the hybrid hasn't tested any other charge. The valence-band top is the perfect cell's highest level, moved by r²SCAN's step from its k-point to the true top, and the gap of 7.1 eV is DD-RSH-CAM's by our DFT code. DD-RSH-CAM's share of exact exchange falls from 100% at short range to 23% at long range, which is the inverse of the crystal's electronic permittivity, and is half way between at 0.3 Å.", "The study in r²SCAN has these doubts. The closed shell at a charge of −2 came out unstable beside a stable open one, from whose structure it wasn't started. So a lower form or spin of it may have been missed, and its energy and levels aren't settled. A charge more negative than −2 would be unusual for this defect, and isn't counted. Whether a charge more negative than −2 is stable isn't known, since that turns on an energy that this method can't give. The hybrid ran only on its structures, so a level beside a charge of −2 and −3 isn't settled here either.", "As the Fermi level rises through the gap, the defect's charge seems to go from +2 to 0, then −3, then −4. (+2/0) lies 4.21 eV above the valence-band top and 2.88 eV below the conduction-band bottom. It takes more than one electron at once, but there the charge +1 lies 0.04 eV higher, so near that a negative U isn't shown. (0/−3) isn't settled, and came out 6.26 eV above the valence-band top and 0.83 eV below the conduction-band bottom. It takes more than one electron at once (negative U), and there the charge −1 lies 0.12 eV higher and −2 lies 0.17 eV higher. (−3/−4) isn't settled, and came out 6.34 eV above the valence-band top and 0.76 eV below the conduction-band bottom.", "Counting from the valence-band top, the study from r²SCAN's energies, in HSE06's gap of 6.0 eV, has (+2/0) at 3.32 eV; (0/−3) at 5.45 eV; (−3/−4) at 5.57 eV. That puts (+2/0) 2.67 eV, (0/−3) 0.55 eV and (−3/−4) 0.43 eV below HSE06's conduction-band bottom. Not all of that study's levels are settled.", "At a charge of +2, its nearest Ge (at first 1.89 Å away) moves about 0.15 Å outwards, and its nearest Mg (at first 2.04 Å away) moves about 0.15 Å outwards. At a charge of 0, its nearest Ge (at first 1.89 Å away) moves about 0.25 Å inwards, and its nearest Mg (at first 2.04 Å away) moves about 0.05 Å outwards. At a charge of −3, with one unpaired electron and 69% of the atoms' spin on one Ge and two La, one Ge atom nearby moves 1.2 Å towards the site, and then has 2 O at 2.03 to 2.06 Å. At a charge of −4, one Ge atom nearby moves 1.4 Å towards the site, and then has 1 O at 2.05 Å.", "At a charge of −4, DD-RSH-CAM leaves a force of 0.8 eV/Å, net of any in the perfect cell, on an atom, so that state might gain up to some tenths of an eV by relaxing.", "Much of the conduction-band bottom lies on La, whose 4f levels r²SCAN misplaces, so the defect's levels are less sure than usual. At a charge of −3 or −4 the defect has more electrons than its kind usually holds. The extra electrons may be trapped on the host's atoms beside it, and no run shows whether they would be lower if trapped far away.", "The remaining notes are on the crystal's structure and ground state.", "The crystal's relaxation began in space group R3 with 10 atoms in the primitive cell, and ended within 0.03 Å of the higher symmetry of space group R-3."]}, "run_times": {"this_property": ["Our DFT code, r²SCAN DFPT permittivity and Born charges with their ground state (10 atoms, 80 k-points, further k-points of its own for the field's response): 9 s on 16 vCPUs (AMD EPYC).", "Our DFT code, RPA@r²SCAN dielectric matrix at one q-point with its ground state (10 atoms, 4 k-points, 1,053 empty bands, 150 eV screening cutoff): 8 s on 16 vCPUs (AMD EPYC).", "Our DFT code, DD-RSH-CAM single point (10 atoms, 50 k-points): 26 s on 16 vCPUs (AMD EPYC).", "Our DFT code, DD-RSH-CAM's screened stand-in single point with band energies (10 atoms, 50 k-points, bands at 3 k-points): 40 s on 16 vCPUs (AMD EPYC).", "Our DFT code, r²SCAN single point, 2 runs (10 atoms): 4 s (80 k-points) and 6 s (7×7×7 k-mesh) on 4 vCPUs (AMD EPYC).", "Our DFT code, HSE06 single point with band energies (10 atoms, 50 k-points, bands at 3 k-points): 28 s on 16 vCPUs (AMD EPYC).", "Our DFT code, r²SCAN single point with band energies (10 atoms, 162 k-points, bands at 4 k-points): 7 s on 4 vCPUs (AMD EPYC).", "Our DFT code, r²SCAN DFPT Γ-point phonons, permittivity and Born charges with their ground state (10 atoms, 80 k-points, further k-points of its own for the field's response): 17 s on 16 vCPUs (AMD EPYC).", "pydefect, finite-size charge corrections, 29 runs: 2 to 4 s each on 4 vCPUs, summing to 79 s.", "Its runs, timed or not, include those on the perfect crystal, and the semilocal search for the defect's structures."]}}